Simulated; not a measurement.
{"formula": "BiScTe3", "space_group": "R3m", "property": "one free layer's structure and bands, and the energy to peel it off the crystal", "method": {"name": "r²SCAN+rVV10", "program": "dft", "known_error": "In our tests its exfoliation energies lay within the wide scatter of measurements for three crystals and 35% under the one measurement for a fourth, the gaps of 11 monolayers were on average a fifth narrower than tunnelling spectra give on a substrate (which itself narrows them), and the ionisation energies of three dichalcogenides were within 0.15 eV of the usual values on a substrate, so that with the narrow gaps their affinities came out 0.4 to 0.6 eV too large, while wide-gap BN's ionisation energy was 1.5 eV too small."}, "notes": ["A layer's two faces differ, and the crystal's layers all point one way, so the free layer's energy includes that of the field across it, which the crystal lacks.", "Here k is in the reciprocal vectors of the layer's cell.", "The layer is polar, so its ionisation energies and affinities are for its lower face and then its upper one, by the heights in its structure.", "The layer's values leave out spin–orbit coupling, which can narrow a gap by up to about 1 eV, and move its edges, where they have Bi or Te states.", "The shortest contact between the crystal's layers is Te–Te.", "The layer was relaxed with about 14 Å of vacuum between its images, keeping its symmetry, and wasn't tested for distortions or unstable vibrations. Its cell is converged to about 0.3% by its stress, with any steps made between relaxations in fixed cells.", "The space group and the ground state are the bulk crystal's, as are the sizes of the errors in the later notes, though their warnings about the method hold for the layer too.", "The remaining notes are on the crystal's structure and ground state.", "Without spin–orbit coupling, the gap in r²SCAN+rVV10 of a compound of Pb, Bi or Po can be far wider than the real one, as it is in PbTe and Bi₂Te₃.", "With spin–orbit coupling a gap in r²SCAN+rVV10 is usually too narrow, so it needn't be nearer the real one than the gap without."], "caution": "Some of these results are doubtful; see the notes after them.", "values": {"exfoliation_energy_meV_per_Å2": 22.6, "exfoliation_energy_meV_per_atom": 71, "layer_band_gap_eV": 1.57, "layer_gap_is_direct": null, "layer_least_direct_gap_eV": 1.58, "layer_least_direct_gap_at": "a point 0.2 of the way from Γ to M", "layer_ionisation_energy_eV": [6.19, 5.0], "layer_electron_affinity_eV": [4.63, 3.43], "layer_step_in_vacuum_level_eV": 1.19, "layer_magnetic_order": "none", "layer_thickness_between_outermost_nuclei_Å": 7.18, "layer_strain_when_freed_percent": 0.2, "layer_spacing_in_the_crystal_Å": 10.32, "shortest_contact_between_layers_Å": 3.93}, "structure": {"free_layer": {"layer_group_in_its_standard_setting": "p3m1", "cell": {"a": 4.257, "b": 4.257, "gamma": 120.0}, "columns": ["element", "x", "y", "height_Å"], "atoms": [["Bi", 0.0, 0.0, 1.842], ["Sc", 0.3333, 0.6667, -2.143], ["Te", 0.0, 0.0, -3.59], ["Te", 0.6667, 0.3333, -0.309], ["Te", 0.3333, 0.6667, 3.59]], "relaxed_in": "r²SCAN+rVV10"}, "bulk_crystal": {"cell": {"a": 4.248, "c": 30.96}, "sites": [["Bi", "3a", 0, 0, 0], ["Sc", "3a", 0, 0, 0.2038], ["Te", "3a", 0, 0, 0.3895], ["Te", "3a", 0, 0, 0.5946], ["Te", "3a", 0, 0, 0.8221]], "relaxed_in": "r²SCAN+rVV10", "starting_structure": "a calculated one, made by putting other elements into a structure from the Materials Project or the Crystallography Open Database and relaxing it with the learned potential PET-OMat"}}, "ground_state": {"method": "r²SCAN+rVV10", "program": "dft", "energy_above_hull_meV_per_atom": 23, "magnetic_order": "none"}, "notes_on_the_results": {"notes": ["The layer's gap comes out indirect, with its valence top at a point near k = (0.07, 0.05) and its conduction bottom at a point 0.2 of the way from Γ to M, but by under 0.1 eV, too little for the method to settle.", "The layer's gap in HSE06 isn't given, since that is set up only for a layer with a gap of its own whose two faces' vacuum levels differ by under 0.5 eV.", "In the DFT code's r²SCAN+rVV10, with no dipole correction, the layer's gap is 0.35 eV with spin–orbit coupling and 1.58 eV without. The gaps alone don't show whether it has inverted the bands.", "The gap with spin–orbit coupling isn't given as a value, since its run lacks a dipole correction, and the field of so polar a layer's images can change its gap."]}, "run_times": {"this_property": ["r²SCAN+rVV10 single point, 8 runs (5 atoms): from 6 s (108 k-points) to 20 s (36 k-points, cell with vacuum) on 4 vCPUs, summing to 1.7 min.", "r²SCAN+rVV10 relaxation in a fixed cell, 3 runs (5 atoms, 36 k-points, cell with vacuum): from 26 s (3 steps) to 87 s (5 steps) on 4 vCPUs, summing to 2.9 min.", "r²SCAN+rVV10 single point with band energies, 6 runs (5 atoms, 36 k-points, cell with vacuum): from 16 s (bands at 31 k-points) to 34 s (bands at 32 k-points) on 4 vCPUs, summing to 2.2 min.", "r²SCAN+rVV10+SOC single point with band energies, 2 runs (5 atoms, 25 k-points, cell with vacuum): 13 s (bands at 13 k-points) and 33 s (with a search for the band edges) on 16 vCPUs (AMD EPYC).", "Together these used 39 vCPU-minutes."]}}